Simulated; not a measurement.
{"property": "capture of carriers at a defect's level", "host": "monoclinic HfO₂", "formula": "HfO2", "space_group": "P2_1/c", "defect": "C on a site of O next to W on a site of Hf", "symbol": "C_O–W_Hf", "level": "(0/-1)", "lies_on": "site 1 of O's 2 kinds (4 Hf at a mean 2.20 Å in the crystal)", "method": "Every value is calculated by DFT, and not measured, in our plane-wave PAW DFT code. Each is under its method's name: the screened hybrid HSE06; DD-r²SCAN, which is r²SCAN with a share of 1/ε∞ = 0.22 of unscreened exact exchange; the middle-range hybrid HISS; or plain r²SCAN, whose gap is too narrow. The cell has 144 sites, on r²SCAN's lattice, with one mean-value k-point and smooth cutoffs centred on 510 eV (HSE06 and HISS) and 540 eV (DD-r²SCAN and r²SCAN). Each charge's start came from a search of many sites, shapes and spins in r²SCAN and HSE06, on an earlier build. HSE06 relaxed those starts. To find two states that a downhill path joins, one charge's structure is then given the other charge and relaxed. Each method relaxed both states at those spins, and followed each along the line through the minima, with closed shells kept unpolarised. Lower electronic states were searched for at both minima's structures, and not at the other points. The points take a looser SCF tolerance than the default, which moved a test's energy by under 0.2 meV. Where the carrier leaves its orbital on the defect, the difference of the two curves is extended as a straight line. Levels have Kumagai and Oba's correction (Phys. Rev. B 89, 195205), and count from that method's own band edges. The ions beyond the cell are added, as a second vibration that a point charge displaces, to the relaxation energies, Huang–Rhys factors, light, barriers and cross-sections. Cross-sections follow Alkauskas, Yan and Van de Walle (Phys. Rev. B 90, 075202), on each method's anharmonic curves. All take HSE06's electron–phonon coupling with the bands within 26 meV of the edge, uncorrected for the cell's charge, and a point charge's Sommerfeld factor at HSE06's harmonic mean mass. That analysis is by our own code. There is no spin–orbit coupling, dispersion term, vibrational entropy or narrowing of the gap by vibrations.", "lab_check": {"result": "This kind missed most of the marks that were set before it was compared with measurements. Only its levels passed. The figures are HSE06's, mostly for Si, Ge and GaN, and no gate oxide or silicon nitride was checked.", "levels": "Passed in HSE06 and DD-r²SCAN, and missed in the other two. 55 of 57 were found, and missed by 0.13 eV on average (10% of the gap), and by up to 0.67. DD-r²SCAN's missed by 0.13, HISS's by 0.18 and r²SCAN's by 0.28. Differences within a host missed by 0.14 eV, which is 90% of their mean size, though those over 0.2 eV had the right sign in 93% of pairs. The only three in oxides (Ga₂O₃ and ZnO) were all about 0.4 eV too shallow (34 to 71% of their depth). HSE06's gaps of GaN and AlN are 8% too narrow, and the other hybrids' 5 to 16% too wide. Oxides' gaps may be further off.", "relaxation_energies": "Missed. 20 were too large by 0.17 eV on average (53% of the measured mean), as an offset and not a factor, and the other hybrids' were larger still. In GaN about 0.07 eV of that comes from how the measured ones are defined. Changes within a host were good to 28%, and those over 0.1 eV had the right sign in 96% of pairs. Ten phonon energies were 37% too low, largely as they leave out the ions beyond the cell.", "light": "Missed. All 16 energies were too low, by 0.45 eV on average (17%; DD-r²SCAN's missed by 12% and HISS's by 11%) and by up to 1.3 in ZnO, though changes over 0.2 eV within a host all had the right sign. Ten widths in GaN were within 11% on average, but their order was unreliable.", "cross_sections": "Missed badly. 30 of 44 got a value. The 16 that release under three times their relaxation energy were off by a median factor of 10, and by up to 10⁵. The other 14 were off by a median factor of about 6,000, and by up to 10¹⁰ or more, nearly all too low, as were all 7 at attractive centres.", "barriers": "Missed. The cross-sections' own had a value for only 11, which missed by 0.02 eV on average, or as much as their size. Of the 16 classical barriers on the curves, 8 were under 0.1 eV, and the rest were 0.12 to 2.3 eV. So a high barrier or a small cross-section here doesn't show that the real capture is slow."}, "known_error": "A random sample, of 69 levels of 25 defects, was repeated in HSE06 in a cell about twice as large, at one k-point. In gaps over 2 eV the levels moved by 0.3% of the gap on average, the relaxation energies by 1.5% of their mean and the barriers by 5% of theirs. In narrower gaps those were 1.3%, 7% and 27%, the last mostly in a few cases. Cross-sections typically moved under twofold, but at worst by over 10⁵ (in Ge). By the later, fuller set of those repeats, about one in nine distances between the minima, and one in seven Huang–Rhys factors, moved by 10% or more. Searching 26 crossings in all coordinates changed their barriers by about 20% of their mean, and lowered 5 by over 0.1 eV. In a small cell, VASP's HSE06 repeated 172 sums of the two relaxation energies to 0.3% of their mean in the wider gaps, and to 0.5% in the narrower. In one more it ended in another electronic state, and was 55% higher. A barrier that rests on an extended curve is rough. Searching 61 defects again, with three times the random moves, found a lower state at 7 of their 183 stable charges (4%).", "definitions": "Q is the mass-weighted distance along the straight line from the higher charge's minimum (x = 0) to the lower's (x = 1). A charge's relaxation energy is its energy at the other's structure above its own minimum. Its phonon energy is from the cell's curvature along Q about that minimum, and its Huang–Rhys factor counts the phonons in its relaxation. A barrier on the curves is the least classical energy at which the two states meet, with the carrier at its band's edge. Tunnelling or a crossing off the line can make a real activation energy far lower, and a repulsive centre's field adds to it. Marcus's is (released − λ)²/4λ, for the mean relaxation energy λ, where the two are within twofold. A capture is inverted if it releases more than the final charge's relaxation energy. Light's energies are vertical ones, between the level and that band's edge. They're given where they lie in the gap and both charges keep the carrier on the defect, and don't show that it glows. A width is at half height, for a Gaussian. It takes one vibration along the line for all those in the cell, and so is narrower than they would give wherever soft and stiff ones both take part. A cross-section is for direct capture by many phonons alone, into one final structure, and is the coefficient over √(3kT/m), with the density-of-states mass. It leaves out capture through excited or hydrogen-like states, other vibrations, Auger capture and light, so a real one can be far larger. The carrier is taken to be in its band, though many oxides trap holes by themselves. A host's atom between the sites, with an empty site beside it, has sometimes just swung aside by about 1 Å, with its bonds whole. A small v is a vacancy.", "notes_with_values_in_HSE06_unless_they_name_another_method": ["In this host HSE06 traps a hole with no defect, about 0.11 eV from its band's edge. So a defect binds one only by as much as its level is deeper than that.", "Some of these results are doubtful; see the notes after them."], "band_gap_eV": {"HSE06": 5.72, "DD-r²SCAN": 6.58, "HISS": 6.58, "r²SCAN": 4.59}, "level_above_valence_band_eV": {"HSE06": 4.12, "DD-r²SCAN": 4.45, "HISS": 4.54, "r²SCAN": 3.46}, "distance_between_the_minima_u½Å": {"HSE06": 3.15, "DD-r²SCAN": 3.13, "HISS": 3.15, "r²SCAN": 2.97}, "longest_move_of_an_atom_Å": {"HSE06": 0.3, "DD-r²SCAN": 0.29, "HISS": 0.3, "r²SCAN": 0.28}, "part_of_each_relaxation_energy_from_ions_beyond_the_cell_eV": 0.28, "states": [{"charge": 0, "net_spin_μB": 0, "structure_in_HSE06": "One C lies on a 4-fold site of O, with 1 W at 1.82 Å, 3 Hf at 2.27 to 2.33 Å and 6 O at 2.58 to 2.91 Å. One W lies on a 7-fold site of Hf, with 1 C at 1.82 Å and 6 O at 1.97 to 2.26 Å. Those two atoms are 1.82 Å apart.", "relaxation_energy_eV": {"HSE06": 0.98, "DD-r²SCAN": 1.0, "HISS": 1.03, "r²SCAN": 0.92}, "phonon_energy_meV": {"HSE06": 29, "DD-r²SCAN": 29, "HISS": 29, "r²SCAN": 28}, "Huang_Rhys_factor": {"HSE06": 28.0, "DD-r²SCAN": 28.0, "HISS": 29.0, "r²SCAN": 26.0}}, {"charge": -1, "net_spin_μB": 1, "structure_in_HSE06": "One C lies on a 4-fold site of O, with 1 W at 1.85 Å, 3 Hf at 2.26 to 2.32 Å and 6 O at 2.69 to 2.92 Å. One W lies on a 7-fold site of Hf, with 1 C at 1.85 Å and 6 O at 2.00 to 2.71 Å. Those two atoms are 1.85 Å apart.", "relaxation_energy_eV": {"HSE06": 0.95, "DD-r²SCAN": 1.02, "HISS": 1.07, "r²SCAN": 0.84}, "phonon_energy_meV": {"HSE06": 25, "DD-r²SCAN": 26, "HISS": 27, "r²SCAN": 24}, "Huang_Rhys_factor": {"HSE06": 30.0, "DD-r²SCAN": 32.0, "HISS": 33.0, "r²SCAN": 26.0}}], "electron_capture": {"reaction": "C_O–W_Hf(0) + e⁻ → C_O–W_Hf(-1)", "centre": "neutral", "energy_released_eV": {"HSE06": 1.6, "DD-r²SCAN": 2.13, "HISS": 2.04, "r²SCAN": 1.13}, "barrier_on_the_curves_eV": {"r²SCAN": 0.04}, "Marcus's_barrier_eV": {"HSE06": 0.1, "DD-r²SCAN": 0.31, "HISS": 0.23, "r²SCAN": 0.02}, "emitted_light_eV": {"HSE06": 0.65, "DD-r²SCAN": 1.12, "HISS": 0.97, "r²SCAN": 0.29}, "its_width_at_0_K_eV": {"HSE06": 0.45, "DD-r²SCAN": 0.46, "HISS": 0.47}, "absorbed_light_that_frees_the_carrier_eV": {"HSE06": 2.58, "DD-r²SCAN": 3.13, "HISS": 3.06, "r²SCAN": 2.05}, "doubts_on_the_cross_section": "With the coupling at C_O–W_Hf(0) instead, HSE06 gives 4.4e-17 cm². A value over 2.7e-14 cm² passes what s-wave scattering allows at 300 K, so it only shows that the capture is very fast.", "direct_multiphonon_cross_section_at_300_K_cm²": {"HSE06": 3.8e-15, "DD-r²SCAN": 1.4e-17, "HISS": 1.4e-16, "r²SCAN": 6.3e-14}, "its_range_among_the_hybrids_in_decades": 2.4, "in_HSE06": {"coupling_eV_per_u½Å": 0.072, "coupling_taken_at": "C_O–W_Hf(-1)", "Sommerfeld_factor_at_300_K": 1.0, "coefficient_at_300_K_cm³_per_s": 3.5e-08, "cross_section_cm²": {"150 K": 3e-15, "450 K": 5.5e-15}, "its_activation_energy_near_300_K_eV": 0.02}}, "hole_capture": {"reaction": "C_O–W_Hf(-1) + h⁺ → C_O–W_Hf(0)", "centre": "attractive", "energy_released_eV": {"HSE06": 4.12, "DD-r²SCAN": 4.45, "HISS": 4.54, "r²SCAN": 3.46}, "barrier_on_the_curves_eV": {"HSE06": "over 2.5", "DD-r²SCAN": "over 2.5", "HISS": "over 2.5", "r²SCAN": "over 2.5"}, "Marcus's_barrier_eV": {"HSE06": "over 2.5", "DD-r²SCAN": "over 2.5", "HISS": "over 2.5", "r²SCAN": 1.89}, "emitted_light_eV": {"HSE06": 3.14, "DD-r²SCAN": 3.45, "HISS": 3.51, "r²SCAN": 2.54}, "its_width_at_0_K_eV": {"HSE06": 0.45, "DD-r²SCAN": 0.46, "HISS": 0.46, "r²SCAN": 0.45}, "absorbed_light_that_frees_the_carrier_eV": {"HSE06": 5.07, "DD-r²SCAN": 5.46, "HISS": 5.61, "r²SCAN": 4.3}, "doubts_on_the_cross_section": "In HSE06 the capture releases over three times its relaxation energy, where one vibration gives far too little, and other routes usually take over. An attractive centre often captures much faster through its hydrogen-like states.", "direct_multiphonon_cross_section_at_300_K_cm²": {"HSE06": "under 1e-24", "DD-r²SCAN": "under 1e-24", "HISS": "under 1e-24", "r²SCAN": "under 1e-24"}, "in_HSE06": {"coupling_eV_per_u½Å": 0.012, "coupling_taken_at": "C_O–W_Hf(0)", "Sommerfeld_factor_at_300_K": 15.0}}, "agreement_between_methods": {"the_level_lies": {"in the gap's upper half": "HSE06, DD-r²SCAN, HISS and r²SCAN"}, "the_lower_barrier_on_the_curves_is": {"the electron's": "HSE06, DD-r²SCAN, HISS and r²SCAN"}, "the_electron's_capture_is": {"inverted": "HSE06, DD-r²SCAN, HISS and r²SCAN"}, "the_hole's_capture_is": {"inverted": "HSE06, DD-r²SCAN, HISS and r²SCAN"}, "range_of_λ_among_the_hybrids_as_percent_of_its_mean": 8}, "atoms_in_HSE06": {"orbital_that_takes_the_carrier": "By Löwdin's projections at x = 0.5 and one k-point, which can make like atoms differ, it has 68% on W1 (mostly d), and 1% on the half of the atoms that is furthest from the defect.", "bonds_and_near_distances_that_change_most_Å_from_0_to_-1": ["O6–W1 2.262 → 2.711", "O1–W1 1.969 → 2.062", "Hf2–O6 2.176 → 2.099", "Hf4–O6 2.161 → 2.090", "Hf5–O2 2.119 → 2.049", "O3–W1 2.076 → 2.140"], "columns": "atom | place at x = 0, in Å from the defect's middle | move to x = 1, in Å | moments at x = 0 and 1, in μB | Bader charges likewise", "nearest_atoms": ["C1 | -0.23 -0.63 -0.61 | -0.01 0.03 -0.03 | 0.00 -0.04 | -1.52 -1.68", "W1 | 0.23 0.63 0.61 | 0.03 -0.11 0.11 | 0.00 0.82 | 2.72 2.45", "O1 | 1.41 2.07 -0.03 | -0.06 0.04 0.02 | 0.00 0.03 | -1.30 -1.34", "O2 | 1.92 -0.33 0.98 | 0.11 -0.05 0.03 | 0.00 0.04 | -1.29 -1.31", "O3 | -1.25 1.72 1.58 | 0.01 0.04 0.02 | 0.00 0.02 | -1.36 -1.39", "O4 | -0.77 -0.80 1.94 | -0.02 -0.04 0.04 | 0.00 0.03 | -1.36 -1.37", "O5 | 1.00 1.34 2.61 | 0.02 -0.03 0.06 | 0.00 0.00 | -1.33 -1.35", "O6 | -0.88 1.84 -0.94 | -0.17 0.14 -0.20 | 0.00 0.03 | -1.36 -1.37", "Hf1 | -1.92 -1.86 0.28 | 0.01 0.02 -0.02 | 0.00 -0.01 | 2.69 2.68", "Hf2 | -1.49 0.28 -2.33 | 0.00 0.03 0.00 | 0.00 -0.01 | 2.71 2.70", "Hf3 | 0.70 -2.33 -1.92 | 0.00 0.03 0.00 | 0.00 0.00 | 2.71 2.71", "O7 | -2.67 -1.22 -1.61 | -0.02 0.02 0.00 | 0.00 0.00 | -1.36 -1.36", "O8 | 0.06 -0.86 -3.34 | 0.01 0.01 -0.02 | 0.00 0.00 | -1.41 -1.41", "Hf4 | -1.94 3.29 0.26 | 0.02 -0.01 -0.02 | 0.00 0.01 | 2.77 2.77", "Hf5 | 3.15 -1.89 0.25 | 0.02 -0.01 0.00 | 0.00 0.02 | 2.77 2.76"]}, "curves_in_HSE06": {"columns": "x | Q in u½Å | the cell's energy in eV above its own minimum, of C_O–W_Hf(0) | of C_O–W_Hf(-1). Brackets mark a point that the curve leaves out, as one charge's electrons are changing their state there or before it, and a dash one that wasn't obtained.", "points": ["-1.20 | -3.78 | 2.674 | –", "-0.96 | -3.02 | 1.461 | (3.106)", "-0.69 | -2.18 | 0.653 | 2.078", "-0.41 | -1.29 | 0.198 | 1.344", "0.00 | 0.00 | 0.000 | 0.664", "0.25 | 0.79 | 0.054 | 0.382", "0.50 | 1.58 | 0.199 | 0.174", "0.75 | 2.36 | 0.416 | 0.045", "1.00 | 3.15 | 0.698 | 0.000", "1.45 | 4.56 | 1.357 | 0.148", "1.89 | 5.97 | 2.243 | 0.604", "2.36 | 7.43 | 3.415 | 1.400", "2.85 | 8.97 | 4.963 | 2.599"]}, "host_crystal": {"primitive_cell_Å": ["5.1136 0.0000 -0.0068", "0.0000 5.1816 0.0000", "-0.8647 0.0000 5.2237"], "supercell_matrix": [[-1, 2, -1], [1, 2, 1], [2, -1, -1]], "nearest_image_Å": 12.4, "means_over_directions_in_r²SCAN": {"optical_permittivity": 4.55, "static_permittivity": 17.6, "mean_longitudinal_optical_phonon_meV": 83}, "masses_of_one_band_and_valley_in_HSE06": {"electron": {"density_of_states": 1.6, "harmonic_mean": 1.3}, "hole": {"density_of_states": 3.1, "harmonic_mean": 2.7}}}, "notes_on_the_results": {"notes_with_values_in_HSE06_unless_they_name_another_method": ["This C_O–W_Hf(0) lies 0.10 eV above the lowest that was found at that charge, which lies on site 2 of O's 2 kinds (3 Hf at a mean 2.08 Å in the crystal). The level between the two charges' lowest states, which needs a change of site, is at 4.21 eV from the valence band's edge."]}, "run_times": ["HSE06 relaxation and search for lower electronic states in our DFT code, 4 runs (144 atoms): 34 to 38 s each on one H100.", "HSE06 in our DFT code: both charges' relaxations, the points of both curves, and the searches for lower electronic states (144 atoms): 295 s on one H100.", "HSE06 relaxation of the perfect supercell, and band edges in the primitive cell, in our DFT code (144 atoms): 19 s on one H200.", "HSE06 electron–phonon couplings with the band edges in our DFT code (144 atoms): 176 s on one H100.", "DD-r²SCAN in our DFT code: both charges' relaxations, the points of both curves, and the searches for lower electronic states (144 atoms): 331 s on one H100.", "DD-r²SCAN relaxation of the perfect supercell, and band edges in the primitive cell, in our DFT code (144 atoms): 17 s on one H200.", "HISS in our DFT code: both charges' relaxations, the points of both curves, and the searches for lower electronic states (144 atoms): 346 s on one H100.", "HISS relaxation of the perfect supercell, and band edges in the primitive cell, in our DFT code (144 atoms): 49 s on one H200.", "r²SCAN in our DFT code: both charges' relaxations, the points of both curves, and the searches for lower electronic states (144 atoms): 1,419 s on 32 vCPUs (Intel Xeon 6975P-C).", "r²SCAN relaxation of the perfect supercell, and band edges in the primitive cell, in our DFT code (144 atoms): 20 s on 32 vCPUs (AMD EPYC)."]}